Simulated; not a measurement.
{"film": "Ru", "face": "Ru(0001)", "precursor": "Ru(acac)3", "co_reactants": ["Si2H6"], "abbreviations": {"Hacac": "acetylacetone (enol), C5H8O2", "acac": "acetylacetonate, C5H7O2"}, "about": "A calculated cycle of thermal atomic layer deposition (ALD), in growth on one face of the film itself, so it says nothing of nucleation on another material. Its values are calculated, and use a measurement only where they say so. The precursor and the process may never have been tried, and volatility wasn't calculated. * marks an adsorbed species, (g) a gas and (s) a solid. Formulas show which atoms are joined, and no multiple bonds.", "caveat": "In rev-vdW-DF2's tests of this slab with Cl, CO and an adatom, a finer k-mesh than the energies' moved an energy of adsorption by up to 0.01 eV (0.5%), a wider cell (where the site was the same) by 0.01 eV (0.6%), and more held layers by 0.07 eV (3.3%), where the percentages are of those energies' mean size.", "series": ["Thermal ALD on Ru(0001) with Si2H6, in which the metal's precursor changes", "Thermal ALD on Ru(0001) from Ru(acac)3, in which the co-reactant changes", "Thermal ALD from Ru(acac)3 and Si2H6, in which the film or its face changes"], "conditions": "Ru(acac)3 at 10 Pa for 2 s, then Si2H6 at 100 Pa for 10 s, each followed by 5 s in vacuum.", "method": {"slab": "The slab was cut from the crystal at rev-vdW-DF2's lattice (a = 2.711, c = 4.276 Å), and is 6.4 Å thick, with its lowest 50% of atoms held.", "dft": "Plane-wave PAW DFT in our DFT code. Each adsorbed fragment and each step was calculated alone on a slab about 11 to 14 Å wide. Learned potentials proposed poses and paths, and rev-vdW-DF2 gave the structures and the adsorbates' harmonic vibrations. r²SCAN+rVV10, optB88-vdW and RPBE are single points on those. optB88-vdW is close kin to rev-vdW-DF2, so their agreement shows little. RPBE has no dispersion, and can leave a molecule unbound on those structures, which acts as a false barrier to its landing, so its kinetics means little for bulky precursors.", "network": "The steps were listed by rule: the loss of each ligand, the scissions of small fragments, chosen transfers of H and of ligands, and the ways to volatile products. A step outside that list may be faster. A metal complex or silane that any of our cycles doses is taken only in the pose in which it lands, even where a step makes it on the face. Some have a form that is lower by 0.2 to about 2 eV, so such a step can be far too slow. A larger ligand breaks down only by the one or two routes that a rough search with the learned potential PET-MAD found easiest, and takes H in one order. That choice matters: for one Ru precursor, adding other cycles' carbon fragments cut the growth 7 to 600 times, and the precursor's own deposition thousands of times.", "rates": "Harmonic transition-state theory, on the adsorbates' own modes less a saddle's lowest, with those under 50 cm⁻¹ raised to that, and ideal gases with their full entropy. There's no tunnelling, and equivalent paths count once. Diffusion and a molecule's landing in its adsorbed state are assumed to have no barrier. An atom joins or leaves a solid, with no barrier, as a bare adatom. On a flat face a lone one usually lies well above the solid, so the last ligand may leave more easily at a real step or island. A metal atom can also do so with one of the face's O, as at a kink, and in a further run with one halogen. Either can give etching, which may or may not be real. Where DFT's layers of a compound film's own elements, or of Al or Zn, gather into islands, atoms also pass straight between those and the solids, which can speed etching as well as growth, though a step's values are a lone adatom's. Other atoms first have to leave theirs.", "simulation": "Our own mean-field rate equations, with 15 sites a nm² and nothing fitted to measurements, ran from the clean face for up to 100 cycles. Residues can go on building up for thousands, so even a growth that isn't marked as still changing may later fall, or stop. By-products never return, one with a metal, Si or B but no C or H leaves no faster than its vapour pressure in that functional allows (where it isn't also a reactant, and the calculated solids and 100 Pa of O2 can make it up; RPBE's is often many powers of ten above the others', and can give false etching), and the face keeps its structure. In a cycle, residues stay on top and block the face, and a solid that their chemical potentials favour is only noted. The precursor was also run by itself, on the steps that all its cycles on this face share, and once more with its metal's carbides, nitrides, oxides and phosphides free to grow and one atomic layer of the film within reach. Any carbon of its own can also become graphite, with no barrier, in a third such run, and in no other. In those three its own O, and its N except on a nitride, are crowded as its other fragments are. No other solid has a surface of its own, so the model can miss the growth of an oxide that ends a real window. The cycles ended sooner only where they repeated exactly, or were very slow to integrate. Any others are marked as still changing if their deposit varied by over 5% plus 0.005 atoms a nm² in the last 30, unless they swing. A swing's mean can depend on the time steps. Si or B that nothing takes up stays adsorbed, so its dose limits itself by assumption. Bare foreign adatoms that are under 1e-20 a site name no solid, unless the face also holds islands of them, or bare carbon chains.", "crowding": "A fragment's binding weakens as in DFT's layers of it, or of one with the same two or more atoms other than H, and steeply beyond the densest, which a small cell can make too sharp for a large ligand. Any other, and NH3, is raised by the layer's spreading pressure times its van der Waals footprint, and if it's volatile by at most its binding. Any attraction in DFT's layers is left out, unless single atoms gather into islands. A gas with a calculated vapour pressure counts as volatile above 1e-4 Pa, a sharp switch that can itself start or stop the growth. Only this cycle's own layers lend their curves, so another cycle on this face may crowd the same fragment differently. A molecule that may lie on top of the layer takes almost no room, so one that evaporates slowly can pile up past a layer. A metal complex's saddle is raised as its reactants are, and any other by the mean of its two sides. There are no hydrogen bonds between unlike species, so NH3 and H2O are hindered too much. In 5678 of our rev-vdW-DF2 calculations of a fragment or a saddle in a layer of another, made after this rule was chosen, the mean rise was 0.52 eV, and 0.80 eV by this rule, whose mean error was 0.50 eV (77% of the rises' mean size). 40% of those layers were of O, CO, Cl or F, and 75% on pure metals. A full layer can jam, since a step's products need their whole size in it, which can give a false lack of growth. Growth can be very sensitive to those sizes: making one residue 7% smaller cut one cycle's a hundredfold, and giving fragments that differ only in H their own sizes, in place of one, moved some onsets by over 200 K, in several functionals alike. The model also assumes that H crowds only H, that bare metal atoms crowd only each other, that a co-reactant's own O, N, halogen, Si, B, Al or Zn species crowd only each other (but for O beside a halide or oxide precursor), and that all the rest crowd each other. In DFT's layers those groups do crowd each other. The assumption stands in for a real layer's defects and for reactions on top of it, so the groups' amounts can add up to more than a real face holds. One further run has a single group. Where a layer was calculated in two cells, and its lone fragment binds more strongly in the wider one than in the narrower, that gain is left out, as is any smaller repulsion."}, "checks_against_measurements": ["This model missed our pass mark against published processes (70% of each outcome right, and temperatures within 50 K, better than guessing their median and 75% in order). So did an earlier version, whose cases guided its changes. It ran at its own doses, on flat faces, and is fitted to no case, but wasn't built blind to any. Growth counted, self-limited or not, at any temperature that the paper tried, unless one foreign solid stayed favoured. The figures are rev-vdW-DF2's. Its new cases are too few for a pass. Of 6 processes that grew the metal, it grew it in 3, but all of those are just old cases with one more dose. In 6 that grew an oxide or a nitride, it grew no metal, but nothing else either. For 7 precursors, its temperatures of decomposition were a mean 219 K from the published ones (42% of the absolute temperature; +162 K with its sign), or 120 K (23%; +40 K) if their carbon can become graphite, against 85 K for guessing their median. Many of the published ones are only upper bounds, and one is disputed. On the old cases, which are no test of the changes, it grew the metal in 19 of the 24 that did (RPBE in 4, and rev-vdW-DF2 in 2 if every adsorbate crowds every other), and wrongly in 3 of the 11 that didn't. It was off by 78 K (16%; +58 K) in 18 lowest reported temperatures of growth, against 47 K for guessing, and by 267 K (50%; +255 K) in 8 of decomposition, or 126 K (24%; +37 K) with graphite, against 86 K. Temperatures outside 50 to 650 °C count as those ends, and without graphite 9 of the 15 precursors didn't decompose below 650 °C. Most of the processes that grew the metal burn the ligands of Ru, Rh or Ir, and none confirms the model's growth from a chloride, or of a silicide or an aluminide.", "Against the tabulated enthalpies of 26 whole reactions of 12 precursors (halides, carbonyls and RuO₄), for each molecule of precursor, the mean absolute error was 1.57 eV (47% of the mean size) in rev-vdW-DF2, 1.59 (47%) in r²SCAN+rVV10, 1.94 (57%) in optB88-vdW and 1.76 (52%) in RPBE. Every one was too far uphill in every method, so the methods' spread doesn't show this error. VASP repeated three of them in all but RPBE, and was a further 0.05 to 0.36 eV uphill (2% to 13% of the error). In rev-vdW-DF2, 93 differences between them of over 0.3 eV (5.1 on average) were 15% off, and 95% had the right sign. So rev-vdW-DF2 missed our pass mark (0.5 eV and 15%). For 3 that burn two precursors' ligands, the mean absolute error was 5.53 eV (8.9% of the mean size) in rev-vdW-DF2, 4.46 (7.1%) in r²SCAN+rVV10, 5.67 (9.1%) in optB88-vdW and 4.88 (7.8%) in RPBE. So rev-vdW-DF2 missed our pass mark (the same).", "Against 15 barriers of small molecules on Ru, Rh, Ir and NiAl, derived from measurements (three are those of functionals that match molecular beams, one of them RPBE), the mean absolute error was 0.41 eV (46% of the mean size) in rev-vdW-DF2, 0.50 (55%) in r²SCAN+rVV10, 0.35 (39%) in optB88-vdW and 0.16 (18%) in RPBE. On average rev-vdW-DF2 put the 7 from the gas 0.56 eV (77%) too low, the 5 splittings on the surface 0.29 eV (31%) too low and the 3 recombinations 0.28 eV (22%) too high. In rev-vdW-DF2, 29 differences between them of over 0.2 eV (0.87 on average) were 58% off, and 86% had the right sign. So rev-vdW-DF2 missed our pass mark (0.2 eV and 25%, with differences under 50% off and 85% right in sign). RPBE met it. Trends between faces are barely tested. No measured case had a halogen, a precursor or a large ligand, or was on Mo or a silicide.", "Against 9 binding energies of H, O and small molecules on Ru, Rh and Ir, derived from measurements, the mean absolute error was 0.33 eV (29% of the mean size) in rev-vdW-DF2, 0.49 (43%) in r²SCAN+rVV10, 0.33 (29%) in optB88-vdW and 0.29 (25%) in RPBE. In rev-vdW-DF2, all of them were too strong. RPBE's error is mostly that of NH₃ and two alkanes, which it binds too weakly or not at all. In rev-vdW-DF2, 7 differences between them of over 0.2 eV (0.61 on average) were 25% off, and 100% had the right sign. So rev-vdW-DF2 missed our pass mark (0.2 eV and 25%, with differences under 50% off and 85% right in sign). Trends between faces are barely tested. No measured case had a halogen, a precursor or a large ligand, or was on Mo or a compound."], "this_network": {"fragments": 65, "steps": {"with a saddle": 87, "with no saddle on their lowest proposed path": 2, "with an estimated top": 2, "dropped, since a fragment of theirs falls apart by itself": 4}, "layers": 14}, "how_steps_are_given": "Each functional's list is the reaction energy and the barrier (electronic, in eV), and log10 of the rate constant per second at 200, 300 and 400 °C. All are for the bare face, and count from reactants that lie apart, so crowding changes them. A rate is the constant times each reactant's coverage, and a landing's is for one site at its dose's pressure. The bonds and the prefactor are rev-vdW-DF2's, and the prefactor goes with the electronic barrier at 300 °C. The lists of fastest steps rank only scissions, chosen transfers and desorption, and not additions or most other reverse steps, which may be faster.", "cycle": {"simulation": "rev-vdW-DF2's at 400 °C", "outcome": "no growth of Ru, with solid SiC favoured", "route": "A closed route for one unit of film, which doesn't run at any useful rate. It's pieced together from the commonest steps in any of that simulation's cycles, with a preference for taking up a co-reactant and for ordinary by-products.", "net": {"reaction": "Ru(acac)3(g) + 3/2 Si2H6(g) → Ru(s) + 3 SiH3OC(CH3)(CHC(CH3)(O))(g)", "electronic energy, and free energy at 200, 300 and 400 °C with each gas at 1 bar, in eV": {"rev-vdW-DF2": [-1.79, -2.24, -2.34, -2.44], "r²SCAN+rVV10": [-1.61, -2.06, -2.16, -2.26], "optB88-vdW": [-1.62, -2.07, -2.17, -2.27], "RPBE": [-1.53, -1.98, -2.08, -2.18]}, "agreement": "The functionals agree on the sign at 300 °C, where they differ by up to 0.26 eV, or 12% of its mean size.", "by_other_methods": {"about": "Enthalpy at 298 K, partly from measurement. The gases and the solid's free atoms are in each method, in Gaussians, with rev-vdW-DF2's vibrations. The atoms condense by their elements' measured enthalpies of sublimation (CRC Handbook, 2000), and a compound forms from its elements in rev-vdW-DF2. It has no spin–orbit coupling, whose lowering of a heavy atom would put deposition further downhill. No rate or simulation uses it. Against the tabulated enthalpies of 12 reductions of gaseous halides and oxides by H₂, the mean absolute error was 0.46 eV (20% of the mean size) in ωB97M-V, 0.55 (23%) in ωB97M(2) and 0.35 (15%) in CCSD(T). So ωB97M-V missed our pass mark (0.5 eV and 15%). On the 26 reactions by which the slabs' methods were checked, the mean absolute error was 0.72 eV (21% of the mean size) in ωB97M-V, 0.85 (25%) in ωB97M(2) and 0.32 (9.4%) in CCSD(T). On the 3 that burn ligands, the mean absolute error was 1.68 eV (2.7% of the mean size) in ωB97M-V, 1.68 (2.7%) in ωB97M(2) and 0.32 (2.1%) in CCSD(T) (on the 1 that gave a value). No scored case had Rh or Ir.", "enthalpy_at_25_°C_eV": {"ωB97M-V": -2.43, "ωB97M(2)": -1.91}}}, "doses": [{"dose": "Ru(acac)3", "sum": "Ru(acac)3(g) + 9 CHC* + 3 Si* → Ru(s) + 3 SiH3OC(CH3)(CHC(CH3)(O))(g) + 9 C2*", "steps": [{"step": "Ru(acac)3(g) → Ru(acac)3*", "rev-vdW-DF2": [-3.3, 0.0, 3.6, 3.6, 3.5], "r²SCAN+rVV10": [-3.88, 0.0, 3.6, 3.6, 3.5], "optB88-vdW": [-3.23, 0.0, 3.6, 3.6, 3.5], "RPBE": [1.01, 1.01, -16.8, -15.0, -13.7]}, {"step": "Ru(acac)3* → Ru(acac)2* + acac*", "note": "Its top is the highest of several saddles.", "rev-vdW-DF2": [-1.77, 0.41, 8.1, 8.9, 9.5], "r²SCAN+rVV10": [-1.97, 0.45, 7.7, 8.6, 9.2], "optB88-vdW": [-1.48, 0.37, 8.5, 9.3, 9.8], "RPBE": [-0.64, 0.32, 9.1, 9.8, 10.2], "bonds_at_the_saddle": "Ru–O 2.08 Å", "log10_prefactor": 12.5}, {"step": "Ru(acac)2* → Ru(acac)* + acac*", "rev-vdW-DF2": [0.21, 0.77, 5.4, 6.8, 7.8], "r²SCAN+rVV10": [0.33, 0.91, 3.9, 5.6, 6.7], "optB88-vdW": [0.1, 0.77, 5.3, 6.8, 7.8], "RPBE": [-1.0, 0.49, 8.4, 9.3, 9.9], "bonds_at_the_saddle": "Ru–O 2.62 Å", "log10_prefactor": 13.6}, {"step": "Ru(acac)* → Ru* + acac*", "rev-vdW-DF2": [-0.22, 0.58, 6.5, 7.4, 8.1], "r²SCAN+rVV10": [-0.29, 0.49, 7.5, 8.2, 8.8], "optB88-vdW": [-0.07, 0.67, 5.5, 6.6, 7.4], "RPBE": [0.7, 1.43, -2.6, -0.1, 1.7], "bonds_at_the_saddle": "Ru–O 2.18 Å", "log10_prefactor": 12.5}, {"step": "CHC* → C2* + H*", "times": "9", "rev-vdW-DF2": [0.48, 1.31, 0.7, 2.9, 4.5], "r²SCAN+rVV10": [0.42, 1.31, 0.7, 2.9, 4.5], "optB88-vdW": [0.52, 1.35, 0.3, 2.6, 4.2], "RPBE": [0.55, 1.37, 0.0, 2.4, 4.0], "bonds_at_the_saddle": "C–H 1.60 Å", "log10_prefactor": 14.4}, {"step": "Si* + H* → SiH*", "times": "3", "rev-vdW-DF2": [0.24, 0.34, 9.9, 10.5, 11.0], "r²SCAN+rVV10": [0.25, 0.36, 9.6, 10.3, 10.8], "optB88-vdW": [0.18, 0.32, 10.1, 10.7, 11.1], "RPBE": [0.11, 0.3, 10.3, 10.9, 11.3], "bonds_at_the_saddle": "Si–H 2.09 Å", "log10_prefactor": 13.5}, {"step": "SiH* + H* → SiH2*", "times": "3", "rev-vdW-DF2": [0.13, 0.14, 11.5, 11.9, 12.1], "r²SCAN+rVV10": [0.11, 0.14, 11.7, 12.0, 12.2], "optB88-vdW": [0.11, 0.13, 11.7, 12.0, 12.3], "RPBE": [0.09, 0.12, 11.9, 12.2, 12.4], "bonds_at_the_saddle": "Si–H 2.31 Å", "log10_prefactor": 13.1}, {"step": "acac* + SiH2* → SiH2OC(CH3)(CHC(CH3)(O))*", "times": "3", "rev-vdW-DF2": [0.01, 0.59, 7.4, 8.5, 9.2], "r²SCAN+rVV10": [0.02, 0.59, 7.5, 8.5, 9.3], "optB88-vdW": [-0.03, 0.57, 7.7, 8.7, 9.4], "RPBE": [0.1, 0.57, 7.7, 8.7, 9.4], "bonds_at_the_saddle": "O–Si 2.42 Å", "log10_prefactor": 13.7}, {"step": "SiH2OC(CH3)(CHC(CH3)(O))* + H* → SiH3OC(CH3)(CHC(CH3)(O))(g)", "times": "3", "note": "No minimum was found for SiH3OC(CH3)(CHC(CH3)(O))*, whose pieces stand for it.", "rev-vdW-DF2": [4.33, 4.33, -26.5, -18.3, -12.5], "r²SCAN+rVV10": [5.01, 5.01, -33.8, -24.3, -17.6], "optB88-vdW": [4.04, 4.04, -23.4, -15.7, -10.4], "RPBE": [1.91, 1.91, -0.7, 3.0, 5.6], "log10_prefactor": 19.8}, {"step": "Ru* → Ru(s)", "reaction_energy_eV": {"rev-vdW-DF2": -1.34, "r²SCAN+rVV10": -1.37, "optB88-vdW": -1.26, "RPBE": -1.24}}]}, {"dose": "Si2H6", "sum": "3/2 Si2H6(g) + 9 C2* → 9 CHC* + 3 Si*", "steps": [{"step": "Si2H6(g) → SiH2* + SiH* + 3 H*", "times": "3/2", "note": "No minimum was found for Si2H6*, whose pieces stand for it.", "rev-vdW-DF2": [-5.73, 0.0, 5.0, 5.0, 4.9], "r²SCAN+rVV10": [-6.46, 0.0, 5.0, 5.0, 4.9], "optB88-vdW": [-5.25, 0.0, 5.0, 5.0, 4.9], "RPBE": [-4.35, 0.0, 5.0, 5.0, 4.9]}, {"step": "SiH2* → SiH* + H*", "times": "3/2", "rev-vdW-DF2": [-0.13, 0.01, 13.0, 13.1, 13.1], "r²SCAN+rVV10": [-0.11, 0.02, 13.0, 13.1, 13.1], "optB88-vdW": [-0.11, 0.02, 13.0, 13.1, 13.1], "RPBE": [-0.09, 0.03, 13.0, 13.1, 13.1], "bonds_at_the_saddle": "Si–H 2.31 Å", "log10_prefactor": 13.2}, {"step": "SiH* → Si* + H*", "times": "3", "rev-vdW-DF2": [-0.24, 0.1, 12.5, 12.6, 12.7], "r²SCAN+rVV10": [-0.25, 0.11, 12.4, 12.5, 12.6], "optB88-vdW": [-0.18, 0.14, 12.0, 12.2, 12.4], "RPBE": [-0.11, 0.19, 11.5, 11.8, 12.0], "bonds_at_the_saddle": "Si–H 2.09 Å", "log10_prefactor": 13.5}, {"step": "C2* + H* → CHC*", "times": "9", "rev-vdW-DF2": [-0.48, 0.82, 4.7, 6.3, 7.4], "r²SCAN+rVV10": [-0.42, 0.89, 4.1, 5.7, 6.9], "optB88-vdW": [-0.52, 0.83, 4.7, 6.3, 7.3], "RPBE": [-0.55, 0.82, 4.8, 6.3, 7.4], "bonds_at_the_saddle": "C–H 1.60 Å", "log10_prefactor": 13.5}]}]}, "competing_reactions": {"fastest_steps_of_each_reactant_and_ligand": {"Ru(acac)3*": [{"step": "Ru(acac)3* → Ru(CH3C(O)CHC(CH2)O)(acac)2* + H*", "rev-vdW-DF2": [-1.77, 0.24, 11.6, 11.9, 12.0], "r²SCAN+rVV10": [-2.25, 0.13, 12.8, 12.8, 12.8], "optB88-vdW": [-1.5, 0.34, 10.5, 10.9, 11.3], "RPBE": [-0.39, 0.28, 11.2, 11.5, 11.7], "bonds_at_the_saddle": "C–H 1.42 Å", "log10_prefactor": 14.0}, {"step": "Ru(acac)3* → Ru(acac)2* + acac*", "values": "as above"}, {"step": "Ru(acac)3* + H* → Ru(acac)2* + Hacac*", "note": "Its top isn't a converged saddle, but is held where a learned potential's was.", "rev-vdW-DF2": [-1.18, 1.11, 1.6, 3.7, 5.1], "r²SCAN+rVV10": [-1.3, 1.11, 1.7, 3.7, 5.2], "optB88-vdW": [-0.93, 1.08, 1.9, 3.9, 5.3], "RPBE": [-0.16, 0.96, 3.2, 5.0, 6.3], "log10_prefactor": 13.4}, {"step": "Ru(acac)3* → Ru(acac)3(g)", "rev-vdW-DF2": [3.3, 3.3, -12.5, -6.3, -1.9], "r²SCAN+rVV10": [3.88, 3.88, -18.7, -11.4, -6.3], "optB88-vdW": [3.23, 3.23, -11.8, -5.7, -1.4], "RPBE": [-1.01, 0.0, 13.0, 13.1, 13.1], "log10_prefactor": 22.7}], "acac*": [{"step": "acac* → CH3C(O)CHC(CH2)O* + H*", "rev-vdW-DF2": [-0.54, 0.24, 12.0, 12.2, 12.4], "r²SCAN+rVV10": [-0.72, 0.12, 13.0, 13.1, 13.1], "optB88-vdW": [-0.45, 0.34, 11.0, 11.4, 11.7], "RPBE": [-0.41, 0.34, 11.0, 11.4, 11.7], "bonds_at_the_saddle": "C–H 1.43 Å", "log10_prefactor": 14.4}]}, "the_precursor_alone": {"about": "One dose and purge of the precursor on the clean face at 400 °C, in rev-vdW-DF2's simulation.", "gases_given_off_less_taken_up_per_nm2": {"H2(g)": 8.9, "CO(g)": 5.1, "Ru(acac)3(g)": -0.85}, "left_on_each_nm2": {"C2*": 2.9, "C*": 1.8}, "one_of_its_routes": "Ru(acac)3(g) → Ru(s) + 6 CO(g) + 21/2 H2(g) + 3 C2* + 3 C*", "steps": [{"step": "Ru(acac)3(g) → Ru(acac)3*", "values": "as above"}, {"step": "Ru(acac)3* → Ru(CH3C(O)CHC(CH2)O)(acac)2* + H*", "values": "as above"}, {"step": "Ru(CH3C(O)CHC(CH2)O)(acac)2* → Ru(acac)2* + CH3C(O)CHC(CH2)O*", "rev-vdW-DF2": [-0.54, 0.59, 7.0, 8.1, 8.9], "r²SCAN+rVV10": [-0.44, 0.82, 4.5, 6.1, 7.2], "optB88-vdW": [-0.43, 0.57, 7.3, 8.3, 9.1], "RPBE": [-0.67, 0.37, 9.4, 10.1, 10.6], "bonds_at_the_saddle": "Ru–O 2.77 Å", "log10_prefactor": 13.3}, {"step": "Ru(acac)2* → Ru(CH3C(O)CHC(CH2)O)(acac)* + H*", "rev-vdW-DF2": [-0.67, 0.23, 11.9, 12.1, 12.3], "r²SCAN+rVV10": [-0.81, 0.16, 12.7, 12.8, 12.9], "optB88-vdW": [-0.61, 0.32, 11.0, 11.3, 11.6], "RPBE": [-0.55, 0.34, 10.7, 11.1, 11.4], "bonds_at_the_saddle": "C–H 1.40 Å", "log10_prefactor": 14.1}, {"step": "Ru(CH3C(O)CHC(CH2)O)(acac)* → Ru(acac)* + CH3C(O)CHC(CH2)O*", "note": "Its top is the highest of several saddles.", "rev-vdW-DF2": [0.34, 1.27, 0.2, 2.5, 4.1], "r²SCAN+rVV10": [0.42, 1.4, -1.2, 1.3, 3.1], "optB88-vdW": [0.26, 1.33, -0.4, 2.0, 3.7], "RPBE": [-0.86, 1.04, 2.6, 4.5, 5.8], "bonds_at_the_saddle": "Ru–O 2.94 Å", "log10_prefactor": 13.6}, {"step": "Ru(acac)* → Ru(CH3C(O)CHC(CH2)O)* + H*", "rev-vdW-DF2": [-0.72, 0.23, 10.7, 10.9, 11.0], "r²SCAN+rVV10": [-0.91, 0.08, 12.4, 12.2, 12.1], "optB88-vdW": [-0.56, 0.43, 8.6, 9.2, 9.5], "RPBE": [0.11, 1.06, 1.9, 3.6, 4.8], "bonds_at_the_saddle": "C–H 1.39 Å", "log10_prefactor": 12.9}, {"step": "Ru(CH3C(O)CHC(CH2)O)* → Ru* + CH3C(O)CHC(CH2)O*", "rev-vdW-DF2": [-0.05, 0.51, 7.1, 8.0, 8.7], "r²SCAN+rVV10": [-0.1, 0.51, 7.1, 8.0, 8.7], "optB88-vdW": [0.04, 0.51, 7.1, 8.0, 8.7], "RPBE": [0.18, 0.55, 6.7, 7.7, 8.4], "bonds_at_the_saddle": "Ru–O 2.33 Å", "log10_prefactor": 12.5}, {"step": "CH3C(O)CHC(CH2)O* → CH2C(O)CHC(CH2)O* + H*", "times": "3", "rev-vdW-DF2": [-0.6, 0.17, 11.9, 12.1, 12.2], "r²SCAN+rVV10": [-0.65, 0.18, 11.8, 12.0, 12.1], "optB88-vdW": [-0.53, 0.25, 11.0, 11.3, 11.5], "RPBE": [-0.47, 0.27, 10.9, 11.2, 11.4], "bonds_at_the_saddle": "C–H 1.44 Å", "log10_prefactor": 13.5}, {"step": "CH2C(O)CHC(CH2)O* → CH2C(O)CHC(CH)O* + H*", "times": "3", "rev-vdW-DF2": [0.43, 0.96, 4.6, 6.2, 7.2], "r²SCAN+rVV10": [0.42, 0.98, 4.4, 6.0, 7.1], "optB88-vdW": [0.56, 1.09, 3.3, 5.0, 6.3], "RPBE": [0.59, 1.13, 2.9, 4.7, 6.0], "bonds_at_the_saddle": "C–H 1.65 Å", "log10_prefactor": 14.6}, {"step": "CH2C(O)CHC(CH)O* → CH2C(O)CHC(C)O* + H*", "times": "3", "rev-vdW-DF2": [-0.2, 0.45, 9.4, 10.1, 10.6], "r²SCAN+rVV10": [-0.29, 0.41, 9.9, 10.5, 10.9], "optB88-vdW": [-0.16, 0.5, 8.9, 9.7, 10.2], "RPBE": [-0.2, 0.45, 9.4, 10.1, 10.5], "bonds_at_the_saddle": "C–H 1.62 Å", "log10_prefactor": 14.0}, {"step": "CH2C(O)CHC(C)O* → CH2C(CH)O* + CCO*", "times": "3", "rev-vdW-DF2": [0.13, 0.92, 5.1, 6.7, 7.9], "r²SCAN+rVV10": [0.21, 1.06, 3.6, 5.5, 6.9], "optB88-vdW": [0.12, 0.91, 5.2, 6.8, 8.0], "RPBE": [-0.25, 0.66, 7.9, 9.1, 9.9], "bonds_at_the_saddle": "C–C 1.93 Å", "log10_prefactor": 14.9}, {"step": "CH2C(CH)O* → CH2C(C)O* + H*", "times": "3", "rev-vdW-DF2": [-0.27, 0.37, 10.2, 10.7, 11.1], "r²SCAN+rVV10": [-0.33, 0.36, 10.3, 10.8, 11.2], "optB88-vdW": [-0.23, 0.41, 9.7, 10.3, 10.8], "RPBE": [-0.22, 0.41, 9.7, 10.3, 10.8], "bonds_at_the_saddle": "C–H 1.61 Å", "log10_prefactor": 14.0}, {"step": "CH2C(C)O* → CCO* + CH2*", "times": "3", "rev-vdW-DF2": [-0.27, 0.54, 8.8, 9.7, 10.3], "r²SCAN+rVV10": [-0.24, 0.63, 7.9, 9.0, 9.7], "optB88-vdW": [-0.24, 0.61, 8.1, 9.1, 9.8], "RPBE": [-0.49, 0.41, 10.3, 10.9, 11.3], "bonds_at_the_saddle": "C–C 1.91 Å", "log10_prefactor": 14.5}, {"step": "CCO* → CO* + C*", "times": "6", "rev-vdW-DF2": [-0.63, 0.38, 9.0, 9.6, 10.0], "r²SCAN+rVV10": [-0.81, 0.31, 9.7, 10.2, 10.6], "optB88-vdW": [-0.62, 0.43, 8.4, 9.2, 9.7], "RPBE": [-0.59, 0.44, 8.4, 9.1, 9.6], "bonds_at_the_saddle": "C–C 1.76 Å", "log10_prefactor": 13.0}, {"step": "CO* → CO(g)", "times": "6", "rev-vdW-DF2": [2.03, 2.03, -5.3, -1.7, 0.8], "r²SCAN+rVV10": [2.22, 2.22, -7.3, -3.4, -0.6], "optB88-vdW": [1.99, 1.99, -4.8, -1.3, 1.1], "RPBE": [1.65, 1.65, -1.2, 1.7, 3.7], "log10_prefactor": 16.2}, {"step": "CH2* → CH* + H*", "times": "3", "rev-vdW-DF2": [-0.59, 0.07, 12.9, 12.9, 13.0], "r²SCAN+rVV10": [-0.65, 0.06, 13.0, 13.0, 13.0], "optB88-vdW": [-0.57, 0.08, 12.7, 12.8, 12.8], "RPBE": [-0.55, 0.07, 12.8, 12.9, 12.9], "bonds_at_the_saddle": "C–H 1.50 Å", "log10_prefactor": 13.5}, {"step": "CH* + C* → CHC*", "times": "3", "rev-vdW-DF2": [0.3, 1.35, -1.4, 1.1, 2.9], "r²SCAN+rVV10": [0.41, 1.48, -2.8, 0.0, 1.9], "optB88-vdW": [0.32, 1.36, -1.5, 1.1, 2.8], "RPBE": [0.26, 1.31, -0.9, 1.5, 3.2], "bonds_at_the_saddle": "C–C 2.12 Å", "log10_prefactor": 13.0}, {"step": "CHC* → C2* + H*", "times": "3", "values": "as above"}, {"step": "2 H* → H2*, with no saddle by assumption", "times": "21/2", "note": "Many starts of H2* fell apart as they relaxed on the learned potential PET-MAD, so the simulation lets it split and rejoin with no saddle, beside any path that has one. DFT didn't test that.", "reaction_energy_eV": {"rev-vdW-DF2": 0.71, "r²SCAN+rVV10": 0.77, "optB88-vdW": 0.67, "RPBE": 0.66}}, {"step": "H2* → H2(g)", "times": "21/2", "rev-vdW-DF2": [0.52, 0.52, 9.1, 9.9, 10.5], "r²SCAN+rVV10": [0.69, 0.69, 7.3, 8.5, 9.3], "optB88-vdW": [0.44, 0.44, 9.9, 10.6, 11.1], "RPBE": [0.28, 0.28, 11.6, 12.0, 12.3], "log10_prefactor": 14.5}, {"step": "Ru* → Ru(s)", "values": "as above"}]}, "by_thermodynamics": {"about": "Each reactant's most favourable overall reaction by itself or with the film, whatever its rate, among the calculated solids and this network's gases, by rev-vdW-DF2's free energy at 300 °C.", "Ru(acac)3": {"reaction": "Ru(acac)3(g) → Ru(s) + 27/4 C(s) + 3 CO2(g) + 21/4 CH4(g)", "electronic energy, and free energy at 200, 300 and 400 °C with each gas at 1 bar, in eV": {"rev-vdW-DF2": [-4.47, -9.47, -10.4, -11.32], "r²SCAN+rVV10": [-4.12, -9.11, -10.05, -10.97], "optB88-vdW": [-4.3, -9.3, -10.24, -11.15], "RPBE": [-5.27, -10.27, -11.2, -12.12]}, "agreement": "The functionals agree on the sign at 300 °C, where they differ by up to 1.15 eV, or 11% of its mean size."}, "Si2H6": {"reaction": "2 Ru(s) + Si2H6(g) → 2 RuSi(s) + 3 H2(g)", "electronic energy, and free energy at 200, 300 and 400 °C with each gas at 1 bar, in eV": {"rev-vdW-DF2": [-2.89, -3.89, -4.07, -4.26], "r²SCAN+rVV10": [-3.13, -4.13, -4.31, -4.5], "optB88-vdW": [-2.43, -3.43, -3.61, -3.8], "RPBE": [-2.54, -3.54, -3.72, -3.91]}, "agreement": "The functionals agree on the sign at 300 °C, where they differ by up to 0.70 eV, or 18% of its mean size."}}, "decomposition_in_the_gas": {"method": "Single points in Gaussian bases in our DFT code, on PBE0-D3(BJ) structures, for the single steps that a search with the learned potential OrbMol-v2 found likeliest. Saddles have transition-state theory's rates, and bonds that break without one a ceiling, from rejoining at every collision. The rates are for 10 Pa of the vapour in 100 Pa of N2, and are forward ones alone, so less is lost where the products rejoin. Surfaces, chains and routes of several steps aren't counted, and can be far faster. Against 5 measured rates of silanes' and aluminium alkyls' eliminations at high pressure, the rates were off by a mean factor of 18.1 in ωB97M-V, 19.8 in PBE0-D3(BJ) and 86.0 in r²SCAN-D4. As free-energy barriers, in ωB97M-V, 8 differences between them of over 0.2 eV (0.68 on average) were 29% off, and 100% had the right sign. So ωB97M-V missed our pass mark (tenfold, with differences under 50% off and 85% right in sign). No transition metal's rate was checked, nor the slowing at low pressure. These rates aren't in the simulation.", "Ru(acac)3": {"fastest_at_400_°C": "Ru(acac)3 → Ru(CH3C(O)CHCO)(acac)2 + CH3", "log10 of a ceiling on the calculated channels' forward rate per second at 200, 300 and 400 °C": {"ωB97M-V": [-11.2, -6.0, -2.2], "PBE0-D3(BJ)": [-10.8, -5.5, -1.7], "r²SCAN-D4": [-7.6, -3.1, 0.1], "ωB97M(2)": [-9.3, -4.5, -1.1]}}, "Si2H6": {"fastest_at_400_°C": "Si2H6 → SiH4 + SiH2", "doubts": ["Some of these results are doubtful; see the notes after them."], "log10 of the calculated channels' forward rate per second at 200, 300 and 400 °C": {"ωB97M-V": [-7.6, -3.8, -1.2], "PBE0-D3(BJ)": [-9.8, -5.4, -2.5], "r²SCAN-D4": [-9.9, -5.5, -2.6], "ωB97M(2)": [-8.0, -4.1, -1.5], "CCSD(T)": [-8.0, -4.1, -1.5]}, "notes_on_the_results": {"doubts": ["This molecule is one of the check's. At 327 °C and high pressure, ωB97M-V's rate for single molecules is 25 times too fast."]}}}}, "simulated_growth": {"about": "Simulated every 25 °C. Growth is the metal's atoms a nm² in the last cycle, and counts from 0.15. It's unlimited, as in chemical vapour deposition, if it's over 30 or if a dose of the precursor by itself still deposits over a quarter as much after 200 to 1,900 s of it, on the shared steps, which lack any traps or routes that this cycle's add. That deposit may then still be changing, by tenfold or more. What one reactant deposits otherwise is named at about that share, and etching is a net loss of the metal. Such rates assume an endless supply of gas. Self-limited growth needn't be saturated, since the cycle may clear the residues that stop a reactant by itself. A window is where growth is self-limited, the metal's share of the deposit is within 9 at.% of the film's, the precursor doesn't go on depositing with its residues, and no foreign solid is named. One is named only if it's favoured at the end of every dose (in unlimited growth, of the precursor's), among the elements and the incomplete set of compounds, nearly all binary, that were calculated. The face also has to hold over one atom a nm² of each of its foreign elements, even if only in whole ligands, so a solid may be favoured within a window too. Of several, the one that gains most for each of its atoms is named, though another may be more stable. All four functionals put every checked deposition from a halide, a carbonyl or RuO4 too far uphill, by about half of its enthalpy's mean size, so a lack of growth, or etching, may be false even where they agree.", "doubt": "The precursor's carbon has no sink in the model's main runs, so any that stays shuts the face, and limits the growth by assumption. A lack of deposition by the precursor alone, or a window's upper end, is therefore no sign that it's stable. In the other limit, if its carbon can also become graphite with no barrier, which may be too easy, the precursor alone first goes on depositing at 175 °C in rev-vdW-DF2. Only bare C atoms and chains become graphite, so any other fragments can jam the face, and delay that by over 100 K.", "rev-vdW-DF2": {"outcomes": {"50 to 150 °C": "no growth of Ru, with solid Ru2Si3 favoured", "175 to 400 °C": "no growth of Ru, with solid SiC favoured", "425 to 650 °C": "no growth of Ru, with solid Ru2Si3 favoured"}, "°C": [100, 150, 200, 250, 300, 350, 400], "Ru in a cycle": [0, 0, 0, 0, 0, 0, 0], "Ru from the precursor alone, with no sink for its carbon": [0, 0, 0, 0, 0, 0, 0], "Ru from the precursor alone, if its residues can form solids, and its carbon graphite, with no barrier": [0, 0.025, 0.96, 15, 150, 1100, 6000], "C left in broken ligands by its first dose": [9.2, 10, 16, 13, 11, 9.0, 7.7], "at_400_°C_where_the_cycles_give_no_growth": {"left_on_each_nm2": {"Si*": 16, "C2*": 5.0, "C*": 0.9}, "most_limiting_step": "The face is still slowly filling with C, of which the doses remove less than they bring."}}, "r²SCAN+rVV10": {"outcomes": {"50 to 175 °C": "no growth of Ru, with solid Ru2Si3 favoured", "200 to 475 °C": "no growth of Ru, with solid SiC favoured", "500 to 650 °C": "no growth of Ru, with solid Ru2Si3 favoured"}, "°C": [100, 150, 200, 250, 300, 350, 400], "Ru in a cycle": [0, 0, 0, 0, 0, 0, 0], "Ru from the precursor alone, with no sink for its carbon": [0, 0.0057, 0, 0, 0, 0, 0], "Ru from the precursor alone, if its residues can form solids, and its carbon graphite, with no barrier": [0, 0.0072, 0.12, 2.3, 28, 240, 1400], "C left in broken ligands by its first dose": [9.2, 9.1, 10, 15, 12, 12, 11], "at_400_°C_where_the_cycles_give_no_growth": {"left_on_each_nm2": {"Si*": 17, "C2*": 5.3, "C*": 0.59}, "most_limiting_step": "The face is still slowly filling with C, of which the doses remove less than they bring."}}, "optB88-vdW": {"outcomes": {"50 °C": "no growth of Ru, with solid Ru2Si3 favoured", "75 to 650 °C": "no growth of Ru, with solid SiC favoured"}, "°C": [100, 150, 200, 250, 300, 350, 400], "Ru in a cycle": [0, 0, 0, 0, 0, 0, 0], "Ru from the precursor alone, with no sink for its carbon": [0, 0.013, 0, 0, 0, 0, 0], "Ru from the precursor alone, if its residues can form solids, and its carbon graphite, with no barrier": [0, 0.043, 1.3, 14, 160, 1000, 5100], "C left in broken ligands by its first dose": [9.1, 9.3, 13, 11, 9.2, 8.0, 7.0], "at_400_°C_where_the_cycles_give_no_growth": {"left_on_each_nm2": {"Si*": 16, "C2*": 4.5, "C*": 1.3}, "most_limiting_step": "The face is still slowly filling with C, of which the doses remove less than they bring."}}, "RPBE": {"outcomes": {"50 to 650 °C": "no growth of Ru, with solid Ru2Si3 favoured"}, "°C": [100, 150, 200, 250, 300, 350, 400], "Ru in a cycle": [0, 0, 0, 0, 0, 0, 0], "Ru from the precursor alone, with no sink for its carbon": [0, 0, 0, 0, 0, 0, 0], "Ru from the precursor alone, if its residues can form solids, and its carbon graphite, with no barrier": [0, 0, 0, 0, 0, 0, 0], "C left in broken ligands by its first dose": [0, 0, 0, 0, 0, 0, 0], "at_400_°C_where_the_cycles_give_no_growth": {"left_on_each_nm2": {"Si*": 16}}}, "rev-vdW-DF2, if every adsorbate crowds every other": {"50 to 175 °C": "no growth of Ru, with solid C favoured", "200 to 650 °C": "no growth of Ru, with solid Ru2Si3 favoured"}}, "one_simulated_cycle": {"about": "Cycle 100 of rev-vdW-DF2's simulation at 400 °C, on each nm². Only the largest amounts are given.", "doses": [{"dose": "Ru(acac)3", "gases_given_off_less_taken_up": {}, "left_after_its_purge": {"Si*": 16, "C2*": 5.0, "C*": 0.9}}, {"dose": "Si2H6", "gases_given_off_less_taken_up": {}, "left_after_its_purge": {"Si*": 16, "C2*": 5.0, "C*": 0.9}}]}, "simulated_window_up_to_400_°C": {"rev-vdW-DF2": "none", "r²SCAN+rVV10": "none", "optB88-vdW": "none", "RPBE": "none", "agreement": "No functional has one.", "rev-vdW-DF2, if every adsorbate crowds every other": "none"}}